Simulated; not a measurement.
{"formula": "Ba6RhIr", "space_group": "C2/m", "property": "electric field gradients and quadrupole couplings", "method": {"name": "r²SCAN+rVV10", "program": "our DFT code", "known_error": "In our tests on 74 crystals, 83 quadrupole couplings of various elements lay typically 10% from the measured ones, and within 25% four times in five, though small ones can be far off."}, "notes": ["The gradients are for atoms at rest. Vzz is the tensor's principal value of largest size. A coupling is the size of eQVzz/h, for the isotope's tabulated quadrupole moment Q (Stone, IAEA, INDC(NDS)-0833, 2021). A site's number counts its element's sites in the structure's order. The gradients are calculated with harder PAW data than usual, which can change the gradients at elements other than Ir by about a tenth.", "Spin–orbit coupling is left out, which can move the gradients at and beside Ir. In our tests it moved some heavy elements' by next to nothing, and Bi's in Bi₂Se₃ by over half.", "The gradient at Ir is less sure than the known error says. In our repeats of gradients over 0.3 × 10²¹ V/m² that passed our other checks, our DFT code's and VASP's sizes differed by over a quarter at 17 of 48 sites of Ni and 12 of 44 of Ir, against 4% of all others."], "caution": "Some of these results are doubtful; see the notes after them.", "values": {"sites": {"Ba1": {"Vzz_1e21_V_per_m2": -9.61, "asymmetry": 0.19, "isotope": "137Ba", "quadrupole_coupling_size_MHz": 54.8, "highest_NQR_line_MHz": 27.6}, "Ba2": {"Vzz_1e21_V_per_m2": -3.98, "asymmetry": 0.67, "isotope": "137Ba", "quadrupole_coupling_size_MHz": 22.7, "highest_NQR_line_MHz": 12.2}, "Rh": {"Vzz_1e21_V_per_m2": 1.68, "asymmetry": 0.49}}}, "structure": {"cell": {"a": 7.631, "b": 13.485, "c": 7.634, "beta": 107.62}, "sites": [["Ba", "4i", 0.2498, 0, 0.7483], ["Ba", "8j", 0.2481, 0.349, 0.749], ["Rh", "2a", 0, 0, 0], ["Ir", "2d", 0, 0.5, 0.5]], "relaxed_in": "r²SCAN+rVV10", "starting_structure": "a calculated one from the Alexandria database"}, "ground_state": {"method": "r²SCAN+rVV10", "program": "our DFT code", "energy_above_hull_meV_per_atom": 30, "magnetic_order": "none"}, "notes_on_the_results": {"notes": ["By Löwdin's projections, Ir's d orbitals hold 8.33 electrons, and dxy + dx²−y² − (dxz + dyz)/2 − dz² is +0.01, with z along the axis of Vzz. These counts move charge from anions to cations, so they compare only between sites with like neighbours, and to about 0.03 electron. A positive imbalance makes Vzz more positive, but uneven p orbitals, which aren't counted, often outweigh it.", "At Ba1, Ba2 and Rh, a coarser mesh of k-points may change the gradient by up to a quarter, or by 0.04 × 10²¹ V/m² where it is small."]}, "run_times": {"this_property": ["Our DFT code, r²SCAN+rVV10 single point with electric field gradients, 2 runs (8 atoms, 800 eV cutoff): 1.9 min (525 k-points) and 2.3 min (1,080 k-points) on 16 vCPUs (AMD EPYC).", "Our DFT code, r²SCAN+rVV10 single point (8 atoms, 294 k-points): 22 s on 16 vCPUs (AMD EPYC).", "Together these used 72 vCPU-minutes."]}}